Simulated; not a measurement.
{"formula": "C13H9BCl3N", "space_group": "P-1", "property": "electric field gradients and quadrupole couplings", "method": {"name": "r²SCAN+rVV10", "program": "dft", "known_error": "In our tests on 74 crystals, 83 quadrupole couplings of various elements lay typically 10% from the measured ones, and within 25% four times in five, though small ones can be far off."}, "notes": ["The gradients are for atoms at rest. Vzz is the tensor's principal value of largest size. A coupling is the size of eQVzz/h, for the isotope's tabulated quadrupole moment Q (Stone, IAEA, INDC(NDS)-0833, 2021). A site's number counts its element's sites in the structure's order.", "Our tests had no ²H, and no ¹⁴N in a molecule. Where water or a CH₃, NH₃ or NH₄ group turns, a measured coupling is an average, and can be far smaller."], "caution": "The crystal's structure or ground state is in some doubt; see the notes after the results.", "values": {"sites": {"C1": {"Vzz_1e21_V_per_m2": 4.59, "asymmetry": 0.07}, "C2": {"Vzz_1e21_V_per_m2": 2.53, "asymmetry": 0.46}, "C3": {"Vzz_1e21_V_per_m2": 2.52, "asymmetry": 0.34}, "C4": {"Vzz_1e21_V_per_m2": -2.87, "asymmetry": 0.52}, "C5": {"Vzz_1e21_V_per_m2": 2.55, "asymmetry": 0.33}, "C6": {"Vzz_1e21_V_per_m2": 3.63, "asymmetry": 0.05}, "C7": {"Vzz_1e21_V_per_m2": 2.99, "asymmetry": 0.42}, "C8": {"Vzz_1e21_V_per_m2": 3.19, "asymmetry": 0.37}, "C9": {"Vzz_1e21_V_per_m2": 3.23, "asymmetry": 0.19}, "C10": {"Vzz_1e21_V_per_m2": -2.93, "asymmetry": 0.55}, "C11": {"Vzz_1e21_V_per_m2": 3.19, "asymmetry": 0.18}, "C12": {"Vzz_1e21_V_per_m2": 2.67, "asymmetry": 0.48}, "C13": {"Vzz_1e21_V_per_m2": 3.62, "asymmetry": 0.08}, "H1": {"Vzz_1e21_V_per_m2": 2.91, "asymmetry": 0.08, "isotope": "2H", "quadrupole_coupling_size_MHz": 0.201, "highest_NQR_line_MHz": 0.155}, "H2": {"Vzz_1e21_V_per_m2": 2.74, "asymmetry": 0.05, "isotope": "2H", "quadrupole_coupling_size_MHz": 0.19, "highest_NQR_line_MHz": 0.144}, "H3": {"Vzz_1e21_V_per_m2": 2.88, "asymmetry": 0.08, "isotope": "2H", "quadrupole_coupling_size_MHz": 0.199, "highest_NQR_line_MHz": 0.153}, "H4": {"Vzz_1e21_V_per_m2": 2.83, "asymmetry": 0.05, "isotope": "2H", "quadrupole_coupling_size_MHz": 0.195, "highest_NQR_line_MHz": 0.149}, "H5": {"Vzz_1e21_V_per_m2": 2.78, "asymmetry": 0.06, "isotope": "2H", "quadrupole_coupling_size_MHz": 0.192, "highest_NQR_line_MHz": 0.147}, "H6": {"Vzz_1e21_V_per_m2": 2.82, "asymmetry": 0.06, "isotope": "2H", "quadrupole_coupling_size_MHz": 0.195, "highest_NQR_line_MHz": 0.149}, "H7": {"Vzz_1e21_V_per_m2": 2.88, "asymmetry": 0.05, "isotope": "2H", "quadrupole_coupling_size_MHz": 0.199, "highest_NQR_line_MHz": 0.152}, "H8": {"Vzz_1e21_V_per_m2": 2.84, "asymmetry": 0.08, "isotope": "2H", "quadrupole_coupling_size_MHz": 0.196, "highest_NQR_line_MHz": 0.151}, "H9": {"Vzz_1e21_V_per_m2": 2.84, "asymmetry": 0.05, "isotope": "2H", "quadrupole_coupling_size_MHz": 0.196, "highest_NQR_line_MHz": 0.15}, "B": {"Vzz_1e21_V_per_m2": -0.34, "asymmetry": 0.26, "isotope": "11B", "quadrupole_coupling_size_MHz": 0.333, "highest_NQR_line_MHz": 0.169}, "N": {"Vzz_1e21_V_per_m2": -4.15, "asymmetry": 0.78, "isotope": "14N", "quadrupole_coupling_size_MHz": 2.05, "highest_NQR_line_MHz": 1.94}, "Cl1": {"Vzz_1e21_V_per_m2": 21.2, "asymmetry": 0.05, "Vzz_axis": "towards a neighbouring B", "isotope": "35Cl", "quadrupole_coupling_size_MHz": 41.9, "highest_NQR_line_MHz": 21.0}, "Cl2": {"Vzz_1e21_V_per_m2": 23.1, "asymmetry": 0.09, "Vzz_axis": "towards a neighbouring B", "isotope": "35Cl", "quadrupole_coupling_size_MHz": 45.6, "highest_NQR_line_MHz": 22.8}, "Cl3": {"Vzz_1e21_V_per_m2": 23.3, "asymmetry": 0.08, "Vzz_axis": "towards a neighbouring B", "isotope": "35Cl", "quadrupole_coupling_size_MHz": 46.0, "highest_NQR_line_MHz": 23.0}}}, "structure": {"cell": {"a": 8.734, "b": 9.222, "c": 9.374, "alpha": 84.09, "beta": 63.9, "gamma": 62.96}, "sites": [["C", "2i", 0.0055, 0.1962, 0.003], ["C", "2i", 0.0063, 0.2488, 0.3883], ["C", "2i", 0.0344, 0.8097, 0.8364], ["C", "2i", 0.0674, 0.234, 0.2217], ["C", "2i", 0.1276, 0.2595, 0.9042], ["C", "2i", 0.1358, 0.792, 0.5113], ["C", "2i", 0.1537, 0.2838, 0.7447], ["C", "2i", 0.1774, 0.8541, 0.7298], ["C", "2i", 0.2249, 0.8487, 0.5701], ["C", "2i", 0.2257, 0.3035, 0.9666], ["C", "2i", 0.2624, 0.3583, 0.6534], ["C", "2i", 0.3284, 0.388, 0.8727], ["C", "2i", 0.3437, 0.4153, 0.7213], ["H", "2i", 0.0657, 0.2984, 0.4376], ["H", "2i", 0.0682, 0.8403, 0.0425], ["H", "2i", 0.0822, 0.2441, 0.6996], ["H", "2i", 0.1835, 0.7773, 0.3831], ["H", "2i", 0.2519, 0.887, 0.7774], ["H", "2i", 0.2829, 0.3774, 0.5317], ["H", "2i", 0.3345, 0.8817, 0.4881], ["H", "2i", 0.3893, 0.437, 0.921], ["H", "2i", 0.4189, 0.4848, 0.6536], ["B", "2i", 0.382, 0.2463, 0.1554], ["N", "2i", 0.2143, 0.2673, 0.1162], ["Cl", "2i", 0.3256, 0.4509, 0.2348], ["Cl", "2i", 0.3829, 0.842, 0.0277], ["Cl", "2i", 0.4195, 0.096, 0.2997]], "relaxed_in": "r²SCAN+rVV10", "starting_structure": "a measured one from the Crystallography Open Database"}, "ground_state": {"method": "r²SCAN+rVV10", "program": "dft", "energy_above_hull_meV_per_atom": 174, "magnetic_order": "none"}, "notes_on_the_results": {"notes": ["By Löwdin's projections, Cl1's p orbital along the axis of Vzz holds 1.50 electrons, and the two across it 1.92 each on average; Cl2's p orbital along the axis of Vzz holds 1.49 electrons, and the two across it 1.92 each on average; Cl3's p orbital along the axis of Vzz holds 1.49 electrons, and the two across it 1.92 each on average. These counts move charge from anions to cations, so they compare only between sites with like neighbours, and to about 0.03 electron. In our tests such counts followed large changes of a gradient, but not always those of about 10%.", "The remaining notes are on the crystal's structure and ground state.", "In our tests on crystals of molecules, so narrow a gap in r²SCAN+rVV10 was typically 25 to 40% narrower than HSE06's, which may itself be too narrow."]}, "run_times": {"this_property": ["r²SCAN+rVV10 single point with electric field gradients (54 atoms, 80 k-points): 24 s on 16 vCPUs (AMD EPYC).", "r²SCAN+rVV10 single point (54 atoms, 80 k-points): 44 s on 16 vCPUs (AMD EPYC).", "Together these used 18 vCPU-minutes."]}}